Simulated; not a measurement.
{"formula": "ZrSiO4", "space_group": "I4_1/amd", "property": "the electronic permittivity and Born charges in a chosen functional, on the same structure", "method": {"name": "the electrons' response, starting from the crystal as relaxed in r²SCAN", "program": "our DFT code", "settings": {"functional": "pbesol"}, "run_in": "PBEsol", "as_run": ["Our DFT code calculated the response to a field by perturbation theory in PBEsol, on the structure from r²SCAN."], "by_quantity": ["birefringence: PBEsol, on the structure from r²SCAN, of the electrons alone, at long wavelengths; in size", "electronic permittivity: PBEsol, on the structure from r²SCAN", "refractive index: PBEsol, on the structure from r²SCAN, of the electrons alone, at long wavelengths"], "in_general": "Perturbation theory in the chosen functional, with no U, gives the electrons' response to a uniform field, with local fields and exchange and correlation. The structure and magnetic order stay the ground state's, so a difference between functionals is the electrons' alone. Against about 20 crystals' measurements, the mean permittivity in PBEsol was typically 10% high, in r²SCAN 4% high and in HSE06 2% off, more at narrow gaps. Our DFT code, or in a repeat VASP, gives the permittivity and the Born charges, and our own scripts impose the crystal's symmetry and the charges' sum rule, and take square roots for the indices."}, "notes": ["Our DFT code calculated the response to a field by perturbation theory in PBEsol, on the structure from r²SCAN."], "structure": {"origin_choice": 2, "cell": {"a": 6.624, "c": 5.988}, "sites": [["Zr", "4a", 0, 0.75, 0.125], ["Si", "4b", 0, 0.25, 0.375], ["O", "16h", 0, 0.066, 0.1959]], "relaxed_in": "r²SCAN", "starting_structure": "a measured one from the Crystallography Open Database"}, "values": {"electronic_permittivity_in_PBEsol": 4.2, "refractive_index_in_PBEsol": 2.049, "birefringence_in_PBEsol": 0.053}, "notes_on_the_results": {"notes": ["Electronic permittivity ε∞, with the ions held: 4.13 in the plane of a and b and 4.35 along c, with a mean of 4.20. Well below the gap and above the vibrations, the mean gives a refractive index of 2.049, and the birefringence is 0.053, with the higher index for a field along c.", "Born charges in e, as means over directions: Zr +5.16, Si +3.64 (principal values +3.23, +3.23 and +4.45), O −2.20 (principal values −3.27, −2.19 and −1.13)."]}, "run_times": {"this_calculation": ["Our DFT code, PBEsol single point (12 atoms, 4×4×4 k-mesh): 2 s on 4 vCPUs (Intel Xeon).", "Our DFT code, PBEsol DFPT permittivity and Born charges with their ground state (12 atoms, 4×4×4 k-mesh, 4×4×4 k-mesh for the field's response in a reduced basis): 33 s on 4 vCPUs (Intel Xeon).", "Together these used 2.3 vCPU-minutes."]}}